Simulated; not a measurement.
{"formula": "Cs2VF6", "space_group": "Immm", "property": "electronic permittivity and Born charges", "method": {"name": "HSE06 perturbation theory, with the ions held, on the structure from r²SCAN+U (U = 1 eV on V), in its magnetic order", "program": "dft", "known_error": "In our tests of HSE06 on 15 magnetic insulators, beside four in which it gave no value or didn't finish, the electronic permittivity was typically 6% from the measured one, and no crystal's mean error was much over 10%, except in two compounds of Eu, whose values were 20 and 51% too high."}, "notes": ["The indices and the reflectance, at normal incidence, hold well below the gap and above the vibrations, and the polarisability is by Clausius and Mossotti's relation. A single permittivity is a mean over directions, and the single index and the reflectance follow from the mean electronic permittivity. The principal indices are listed lowest first, and the birefringence is their spread.", "Tensors have x along a and y in the plane of a and b, and a Born tensor is that of the atom at its site's listed position, with a row for each direction of the field. An element's sites are numbered in the structure's order.", "The structure's stability wasn't tested in HSE06.", "The remaining notes are on the crystal's structure and ground state.", "In our tests on five chlorides and bromides, the gap in r²SCAN with a U was up to 1.5 eV too narrow. We have tested no fluoride, whose gap may be several eV too narrow.", "r²SCAN+U can choose the wrong magnetic order, or give one to a crystal that really has none.", "A U can give moments to a compound with one d electron that really has none, as it does the metal SrVO₃, and VO₂, whose ions really pair.", "With a U, an order of the d orbitals can distort a crystal far more than it really does."], "caution": "Some of these results are doubtful; see the notes after them.", "structure": {"cell": {"a": 6.29, "b": 6.319, "c": 9.144}, "sites": [["Cs", "4i", 0, 0, 0.2495], ["V", "2b", 0, 0.5, 0.5], ["F", "4j", 0.5, 0, 0.2045], ["F", "8n", 0.2962, 0.2089, 0]], "relaxed_in": "r²SCAN+U (U = 1 eV on V)", "starting_structure": "a calculated one from the Materials Cloud three-dimensional crystals database, as copied in the data set Massive Atomic Diversity"}, "values": {"electronic_permittivity": 2.13, "refractive_index": 1.46, "principal_refractive_indices": [1.456, 1.458, 1.461], "birefringence": 0.005, "reflectance_below_the_gap": 0.035, "electronic_polarisability_Å3_per_formula_unit": 11.9, "electronic_permittivity_tensor": [[2.13, 0, 0], [0, 2.14, 0], [0, 0, 2.12]], "born_charges_e": [{"site": "Cs", "mean": 1.31, "tensor": [[1.32, 0, 0], [0, 1.31, 0], [0, 0, 1.3]]}, {"site": "V", "mean": 3.84, "tensor": [[3.89, 0, 0], [0, 3.93, 0], [0, 0, 3.72]]}, {"site": "F1", "mean": -1.08, "tensor": [[-0.79, 0, 0], [0, -0.83, 0], [0, 0, -1.62]]}, {"site": "F2", "mean": -1.08, "tensor": [[-1.24, 0.43, 0], [0.45, -1.22, 0], [0, 0, -0.77]]}]}, "ground_state": {"method": "r²SCAN+U", "program": "dft", "energy_above_hull_meV_per_atom": 0, "magnetic_order": "ferromagnetic", "kind_of_order_is_decided_in_this_method": false}, "notes_on_the_results": {"notes": ["Where the gap without exact exchange is narrow or closed, as it is here, HSE06's electronic permittivity can be far off.", "The remaining notes are on the crystal's structure and ground state.", "The crystal's structure is within 0.1 Å of space group I4/mmm.", "The crystal's relaxation began in space group Fm-3m with 9 atoms in the primitive cell, and didn't keep that symmetry.", "The magnetic order is undecided, since the lowest states are too close to rank with confidence.", "The gap depends on the order: in r²SCAN+U and on the same k-points, another state, with opposed spins and no net moment, has a gap that is 0.08 eV wider."]}, "run_times": {"this_property": ["HSE06 single point (9 atoms, 48 k-points, spin-polarised): 75 s on 16 vCPUs (AMD EPYC).", "HSE06 DFPT permittivity and Born charges with their ground state (9 atoms, 48 k-points, further k-points of its own for the field's response, spin-polarised): 1.8 min on 32 vCPUs (AMD EPYC).", "Together these used 76 vCPU-minutes."]}}